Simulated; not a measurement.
{"formula": "CsLaIn2Br6", "space_group": "R3", "property": "electric field gradients and quadrupole couplings", "method": {"name": "r²SCAN+rVV10", "program": "dft", "known_error": "In our tests on 74 crystals, 83 quadrupole couplings of various elements lay typically 10% from the measured ones, and within 25% four times in five, though small ones can be far off."}, "notes": ["The gradients are for atoms at rest. Vzz is the tensor's principal value of largest size. A coupling is the size of eQVzz/h, for the isotope's tabulated quadrupole moment Q (Stone, IAEA, INDC(NDS)-0833, 2021). A site's number counts its element's sites in the structure's order.", "Spin–orbit coupling is left out, which can move the gradients at and beside In. In our tests it moved some heavy elements' by next to nothing, and Bi's in Bi₂Se₃ by over half.", "The remaining notes are on the crystal's structure and ground state.", "The gap of a halide in r²SCAN+rVV10 is typically 25 to 35% too narrow, by our tests."], "caution": "Some of these results are doubtful; see the notes after them.", "values": {"sites": {"Cs": {"Vzz_1e21_V_per_m2": 6.38, "asymmetry": 0.0, "isotope": "133Cs", "quadrupole_coupling_size_MHz": 0.529, "highest_NQR_line_MHz": 0.113}, "La": {"Vzz_1e21_V_per_m2": 0.85, "asymmetry": 0.0, "isotope": "139La", "quadrupole_coupling_size_MHz": 4.25, "highest_NQR_line_MHz": 0.912}, "In1": {"Vzz_1e21_V_per_m2": -3.63, "asymmetry": 0.0, "isotope": "115In", "quadrupole_coupling_size_MHz": 67.7, "highest_NQR_line_MHz": 11.3}, "In2": {"Vzz_1e21_V_per_m2": 0.77, "asymmetry": 0.0, "isotope": "115In", "quadrupole_coupling_size_MHz": 14.3, "highest_NQR_line_MHz": 2.39}, "Br1": {"Vzz_1e21_V_per_m2": 4.28, "asymmetry": 0.89, "Vzz_axis": "at 17° to its shortest bond (to La)", "isotope": "79Br", "quadrupole_coupling_size_MHz": 31.9, "highest_NQR_line_MHz": 18.0}, "Br2": {"Vzz_1e21_V_per_m2": -7.58, "asymmetry": 0.92, "Vzz_axis": "at right angles to c", "isotope": "79Br", "quadrupole_coupling_size_MHz": 56.5, "highest_NQR_line_MHz": 32.0}}}, "structure": {"cell": {"a": 8.462, "c": 18.9}, "sites": [["Cs", "3a", 0, 0, 0], ["La", "3a", 0, 0, 0.4569], ["In", "3a", 0, 0, 0.2345], ["In", "3a", 0, 0, 0.7584], ["Br", "9b", 0.0603, 0.3316, 0.5297], ["Br", "9b", 0.0441, 0.7657, 0.3506]], "relaxed_in": "r²SCAN+rVV10", "starting_structure": "a calculated one from the Alexandria database"}, "ground_state": {"method": "r²SCAN+rVV10", "program": "dft", "energy_above_hull_meV_per_atom": 86, "magnetic_order": "none"}, "notes_on_the_results": {"notes": ["By Löwdin's projections, Br1's p orbital along the axis of Vzz holds 1.76 electrons, and the two across it 1.82 each on average; Br2's p orbital along the axis of Vzz holds 1.84 electrons, and the two across it 1.76 each on average. These counts move charge from anions to cations, so they compare only between sites with like neighbours, and to about 0.03 electron. In our tests an imbalance of under 0.2 electron followed the gradient poorly.", "Where the asymmetry is near 1, Vzz's sign and axis say little.", "The remaining notes are on the crystal's structure and ground state.", "The crystal's relaxation moved far from the starting structure."]}, "run_times": {"this_property": ["r²SCAN+rVV10 single point with electric field gradients (10 atoms, 98 k-points): 32 s on 4 vCPUs (Intel Xeon).", "r²SCAN+rVV10 single point (10 atoms, 98 k-points): 32 s on 4 vCPUs (Intel Xeon).", "Together these used 4.3 vCPU-minutes."]}}